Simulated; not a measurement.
{"material": "amorphous SiO₂/largely crystalline HfO₂ with an oxide layer of 50% Nb and 50% Ti", "family": "dipole layers between amorphous silica and largely crystalline hafnia", "design": {"dopant": "Nb", "codopant": "Ti", "share": 50}, "added_cations_1e14_per_cm2": {"Nb": 3.63, "Ti": 3.63}, "method": "Learned potentials made this structure. NEP89 quenched the two films, and PET-MAD relaxed them, and then, with every mass set to 25 u, melted the middle of the stack at 5000 K, held it at 3200 K for 4.5 ps, cooled it to 1400 K in 9 ps and then to 100 K, and relaxed it. r²SCAN at 500 eV (PAW, Γ point, dipole correction) then relaxed it for up to 12 steps, towards 0.12 eV/Å. Atoms tagged 0 stayed where the potentials put them, and those tagged 2 moved as one body. The undoped stacks' and crystalline oxides' values were calculated beforehand in the DFT code, with the same PAW files. A threshold shift is the vacuum step of a blank, which is the same stack with a layer of HfO₂, less this stack's.", "check_against_measurements": "This method missed its check: for six elements, differences between mean shifts were 0.32 V off, where 0.25 was allowed and predicting no change gives 0.44. That supports a large change's direction, and not its size. The other quantities are unchecked. No measured shift was compared for Nb. Measured with Ti alone, in other stacks: about +0.25 V for 1 nm of its oxide (Maeng et al., Applied Physics Letters 96, 082905, 2010).", "limits": "There is no silicon channel, gate metal or fixed charge, and the layer was put at the interface by hand. The potentials have no explicit long-range electrostatics. PET-MAD's energies favour large dipoles more than r²SCAN's do, so it probably exaggerates differences between layers. The slab's free faces can set its gap. The melt's height is fixed by an assumed volume for each oxide, which the added thickness mostly repeats.", "note": "This is one small glass. Its step scatters from glass to glass by 0.6 to 1.2 V, depending on the layer, so only the mean of many is a prediction. A state's shares are as the DFT code divides it among the atoms, and another division would give other shares.", "zero_of_the_shifts": "The blank only adds HfO₂ to HfO₂, which should shift nothing, yet its vacuum step lies 0.26 ± 0.05 V from that of the stack with no layer, for an unknown cause. So the zero of these shifts is unsure by about that much, and those from the blank were mostly more negative than the measured ones. This layer's mean shift is negative from the blank and positive from the stack with no layer, so the calculation doesn't show which way it moves a threshold.", "threshold_shift_of_all_cells_V": {"mean": -0.101, "standard_error": 0.06, "cells": 127, "mean_from_the_stack_with_no_layer": 0.162}, "r2SCAN": {"vacuum_step_hafnia_less_silica_eV": -1.956, "slab_gap_eV": 3.346, "highest_filled_state_shares": {"Si": 0.0, "O": 0.95, "Hf": 0.02, "Nb": 0.03, "Ti": 0.0}, "lowest_empty_state_shares": {"Si": 0.01, "O": 0.24, "Hf": 0.02, "Nb": 0.08, "Ti": 0.66}, "threshold_shift_V": 0.262, "largest_force_left_eV_per_angstrom": 0.117, "dopants": {"Nb": {"effective_coordination_number": 4.19, "oxygen_bond_angstrom": 1.893, "share_of_its_oxygens_on_Si": 0.33, "share_of_its_oxygens_on_Hf": 0.5}, "Ti": {"effective_coordination_number": 5.07, "oxygen_bond_angstrom": 1.921, "share_of_its_oxygens_on_Si": 0.24, "share_of_its_oxygens_on_Hf": 0.71}}, "Si_O_Si_bridges": 43, "oxygens_on_one_Si": 10, "O_O_bonds": 0}, "structure_from_the_learned_potentials": {"cell_angstrom": [10.5, 10.5, 29.0], "elements": "Si O O O O O Si O O O O O Si Si O Si O O O Si O O O Si O Si Si Si O O Si Si O Si Si Si O O O Si Si O Si O O Si O O O O O Si O Si O O O O Si O Si O Si O O O O O O O O O O O O O O O Hf Hf O O O O O Hf Hf Hf Hf O O O O O O O Hf O Hf Hf O Hf O Hf Hf O O O O O Hf O O O O O O Hf O O O Hf O O Hf Hf O Hf O O Hf O Hf Hf O Hf O O O O O O Hf Hf O O Nb O Nb O O O O O O O Ti Ti O O Nb O O O Ti O Nb O Ti O", "tags": "11011111001111111000010010000111011000100000100000101010101000101110011111122212122121211121221121222221222111211212211212111112221221221112221111111111111111111111111111", "positions_angstrom": [[10.131, 2.71, 11.41], [1.643, 5.485, 12.869], [5.498, 1.942, 7.719], [4.411, 6.994, 14.167], [7.074, 4.583, 11.456], [3.501, 7.447, 10.088], [2.358, 6.606, 9.36], [5.228, 4.76, 13.191], [8.62, 5.064, 6.62], [3.021, 6.167, 7.926], [3.494, 1.245, 12.404], [9.466, 4.129, 10.962], [4.893, 8.085, 10.6], [6.296, 3.701, 12.569], [5.624, 2.492, 11.727], [8.469, 7.015, 13.201], [7.048, 6.451, 13.724], [2.45, 4.68, 5.716], [6.457, 4.384, 7.948], [3.416, 8.642, 6.18], [3.221, 0.674, 7.359], [8.196, 5.759, 9.232], [1.993, 8.897, 6.976], [6.089, 3.212, 6.897], [9.459, 1.782, 12.523], [8.752, 9.887, 7.242], [2.376, 6.126, 6.411], [6.188, 8.374, 7.731], [5.011, 3.895, 5.894], [3.86, 1.697, 9.847], [1.993, 4.489, 11.611], [4.061, 2.32, 11.336], [9.232, 0.253, 5.942], [8.354, 5.281, 10.771], [0.745, 5.715, 14.189], [0.744, 7.982, 7.503], [3.233, 3.182, 7.712], [9.786, 8.64, 7.414], [1.063, 7.537, 9.029], [7.53, 5.58, 7.735], [8.826, 3.444, 6.521], [0.48, 1.343, 7.559], [0.002, 1.269, 6.0], [3.533, 9.895, 5.15], [1.817, 5.38, 10.272], [3.462, 3.5, 6.113], [7.404, 2.807, 6.049], [4.726, 8.61, 7.114], [8.807, 0.345, 8.561], [3.287, 2.171, 5.206], [3.169, 5.922, 16.464], [3.953, 1.818, 8.261], [1.072, 0.938, 14.128], [2.821, 0.724, 5.753], [3.451, 3.815, 11.463], [9.991, 2.781, 5.593], [7.852, 8.855, 16.319], [9.069, 2.975, 8.063], [5.522, 6.359, 13.151], [6.768, 6.92, 7.313], [9.789, 1.638, 8.62], [0.836, 6.633, 6.573], [7.696, 2.103, 14.96], [7.237, 9.408, 7.068], [10.474, 9.592, 12.266], [10.354, 1.827, 10.078], [1.093, 3.19, 11.871], [3.229, 7.18, 5.499], [1.272, 0.677, 5.239], [8.563, 8.486, 13.913], [8.069, 0.572, 14.421], [5.94, 8.38, 9.362], [9.11, 0.357, 18.248], [0.733, 4.485, 15.203], [9.62, 8.016, 17.96], [10.089, 5.519, 23.801], [2.032, 5.525, 23.84], [7.6, 3.777, 22.032], [1.766, 0.118, 15.808], [0.884, 0.269, 23.421], [9.028, 5.58, 19.864], [10.126, 3.768, 21.843], [2.033, 9.018, 23.84], [1.528, 7.285, 18.325], [4.834, 5.531, 23.782], [0.01, 0.249, 19.688], [3.464, 9.023, 22.306], [0.012, 3.754, 19.711], [2.644, 5.542, 18.516], [3.741, 9.146, 20.158], [4.835, 2.03, 23.784], [3.976, 7.34, 18.404], [10.126, 7.271, 21.844], [4.875, 7.275, 21.823], [9.033, 2.081, 20.173], [3.755, 2.011, 20.164], [8.717, 5.526, 22.328], [3.849, 3.717, 18.214], [8.716, 2.026, 22.328], [0.884, 7.271, 23.422], [7.602, 7.278, 22.032], [6.125, 0.279, 23.415], [4.834, 9.028, 23.78], [7.842, 9.124, 18.439], [0.886, 3.77, 23.422], [2.346, 0.271, 22.022], [4.874, 3.774, 21.827], [5.454, 9.46, 16.137], [6.351, 2.059, 19.905], [3.79, 5.456, 20.191], [6.126, 3.778, 23.415], [6.752, 1.885, 16.294], [6.588, 0.294, 18.146], [7.274, 5.528, 23.845], [1.121, 9.009, 20.052], [2.348, 3.774, 22.025], [10.089, 9.027, 23.8], [9.482, 7.849, 15.924], [7.147, 3.076, 13.793], [2.036, 2.02, 23.84], [0.034, 9.504, 15.447], [6.126, 7.278, 23.412], [1.061, 5.506, 19.988], [3.412, 1.356, 16.167], [5.351, 7.251, 19.783], [5.18, 3.764, 19.732], [4.107, 0.462, 18.189], [3.466, 2.023, 22.308], [7.277, 2.03, 23.85], [7.598, 0.28, 22.034], [2.624, 2.024, 18.235], [7.274, 9.03, 23.846], [3.464, 5.526, 22.308], [5.229, 0.295, 19.8], [2.346, 7.274, 22.021], [8.716, 9.029, 22.326], [9.036, 9.014, 20.185], [1.094, 2.019, 19.696], [2.746, 8.88, 16.651], [4.873, 0.276, 21.827], [10.094, 2.02, 23.796], [10.124, 0.267, 21.841], [0.005, 7.337, 19.711], [7.789, 1.998, 18.441], [4.495, 9.439, 11.385], [6.336, 9.044, 19.927], [10.009, 0.135, 13.543], [8.714, 6.63, 11.654], [4.339, 10.214, 13.162], [5.471, 6.974, 11.65], [1.308, 3.985, 17.994], [9.293, 3.538, 18.055], [5.462, 0.666, 14.428], [9.684, 6.27, 14.07], [3.04, 9.487, 14.246], [6.754, 3.869, 18.143], [0.013, 3.366, 16.476], [6.821, 9.603, 14.771], [1.328, 7.073, 14.916], [6.958, 7.184, 18.336], [3.128, 7.418, 15.496], [5.946, 8.972, 13.401], [1.584, 10.486, 18.15], [0.975, 1.875, 16.694], [2.556, 8.852, 18.683], [8.697, 5.915, 16.773], [7.808, 5.453, 18.333], [6.318, 5.464, 19.962], [5.154, 0.671, 16.514], [9.079, 2.716, 15.542]]}, "structure_after_r2SCAN": {"cell_angstrom": [10.5, 10.5, 29.0], "elements": "Si O O O O O Si O O O O O Si Si O Si O O O Si O O O Si O Si Si Si O O Si Si O Si Si Si O O O Si Si O Si O O Si O O O O O Si O Si O O O O Si O Si O Si O O O O O O O O O O O O O O O Hf Hf O O O O O Hf Hf Hf Hf O O O O O O O Hf O Hf Hf O Hf O Hf Hf O O O O O Hf O O O O O O Hf O O O Hf O O Hf Hf O Hf O O Hf O Hf Hf O Hf O O O O O O Hf Hf O O Nb O Nb O O O O O O O Ti Ti O O Nb O O O Ti O Nb O Ti O", "tags": "11011111001111111000010010000111011000100000100000101010101000101110011111122212122121211121221121222221222111211212211212111112221221221112221111111111111111111111111111", "positions_angstrom": [[10.34, 2.847, 11.339], [1.927, 5.619, 12.752], [5.498, 1.942, 7.719], [4.717, 7.197, 14.086], [7.275, 4.741, 11.374], [3.556, 7.525, 10.072], [2.413, 6.68, 9.339], [5.5, 4.877, 13.183], [8.62, 5.064, 6.62], [3.021, 6.167, 7.926], [3.788, 1.415, 12.41], [9.692, 4.282, 10.929], [4.964, 8.138, 10.568], [6.542, 3.836, 12.483], [5.865, 2.633, 11.632], [8.746, 7.184, 13.064], [7.322, 6.642, 13.607], [2.45, 4.68, 5.716], [6.457, 4.384, 7.948], [3.416, 8.642, 6.18], [3.221, 0.674, 7.359], [8.306, 5.811, 9.159], [1.993, 8.897, 6.976], [6.089, 3.212, 6.897], [9.713, 1.983, 12.527], [8.752, 9.887, 7.242], [2.376, 6.126, 6.411], [6.188, 8.374, 7.731], [5.011, 3.895, 5.894], [3.956, 1.753, 9.857], [2.221, 4.577, 11.526], [4.289, 2.457, 11.283], [9.232, 0.253, 5.942], [8.564, 5.41, 10.692], [1.035, 5.934, 14.045], [0.744, 7.982, 7.503], [3.233, 3.182, 7.712], [9.786, 8.64, 7.414], [1.088, 7.57, 9.034], [7.53, 5.58, 7.735], [8.826, 3.444, 6.521], [0.48, 1.343, 7.559], [0.002, 1.269, 6.0], [3.533, 9.895, 5.15], [1.921, 5.414, 10.197], [3.462, 3.5, 6.113], [7.404, 2.807, 6.049], [4.726, 8.61, 7.114], [8.807, 0.345, 8.561], [3.287, 2.171, 5.206], [3.451, 6.171, 16.308], [3.953, 1.818, 8.261], [1.44, 1.183, 13.995], [2.821, 0.724, 5.753], [3.702, 3.959, 11.389], [9.991, 2.781, 5.593], [8.256, 9.106, 16.165], [9.069, 2.975, 8.063], [5.784, 6.476, 13.085], [6.768, 6.92, 7.313], [9.789, 1.638, 8.62], [0.836, 6.633, 6.573], [8.087, 2.324, 14.818], [7.237, 9.408, 7.068], [10.849, 9.838, 12.151], [10.399, 1.886, 10.054], [1.338, 3.266, 11.739], [3.229, 7.18, 5.499], [1.272, 0.677, 5.239], [8.902, 8.656, 13.761], [8.43, 0.765, 14.36], [6.001, 8.43, 9.347], [9.564, 0.661, 18.076], [1.097, 4.745, 15.095], [10.053, 8.281, 17.782], [10.596, 5.841, 23.621], [2.538, 5.847, 23.66], [8.107, 4.099, 21.852], [2.126, 0.395, 15.672], [1.39, 0.591, 23.241], [9.493, 5.886, 19.675], [10.633, 4.09, 21.664], [2.54, 9.34, 23.661], [1.966, 7.584, 18.175], [5.34, 5.853, 23.602], [0.477, 0.554, 19.506], [3.971, 9.345, 22.126], [0.467, 4.055, 19.539], [3.071, 5.835, 18.364], [4.228, 9.45, 19.976], [5.342, 2.352, 23.604], [4.411, 7.628, 18.214], [10.632, 7.593, 21.664], [5.381, 7.597, 21.644], [9.508, 2.394, 19.994], [4.237, 2.328, 19.982], [9.224, 5.848, 22.148], [4.288, 4.028, 18.038], [9.223, 2.348, 22.148], [1.391, 7.593, 23.243], [8.109, 7.6, 21.853], [6.632, 0.601, 23.236], [5.34, 9.35, 23.6], [8.293, 9.421, 18.268], [1.392, 4.092, 23.243], [2.852, 0.593, 21.843], [5.38, 4.096, 21.648], [5.843, 9.711, 16.025], [6.822, 2.367, 19.727], [4.274, 5.775, 20.012], [6.633, 4.1, 23.236], [7.115, 2.189, 16.138], [7.048, 0.584, 17.974], [7.78, 5.85, 23.665], [1.597, 9.31, 19.894], [2.855, 4.096, 21.846], [10.596, 9.349, 23.62], [9.862, 8.079, 15.753], [7.495, 3.249, 13.643], [2.542, 2.342, 23.66], [0.411, 9.76, 15.32], [6.633, 7.6, 23.233], [1.526, 5.805, 19.836], [3.796, 1.616, 16.005], [5.802, 7.553, 19.588], [5.641, 4.074, 19.546], [4.548, 0.773, 18.024], [3.972, 2.345, 22.129], [7.783, 2.352, 23.67], [8.105, 0.602, 21.854], [3.072, 2.337, 18.054], [7.78, 9.352, 23.666], [3.971, 5.848, 22.128], [5.698, 0.598, 19.614], [2.852, 7.596, 21.841], [9.223, 9.351, 22.147], [9.519, 9.325, 20.004], [1.563, 2.325, 19.522], [3.123, 9.144, 16.513], [5.38, 0.598, 21.647], [10.6, 2.342, 23.617], [10.631, 0.589, 21.661], [0.46, 7.645, 19.537], [8.232, 2.295, 18.268], [4.615, 9.515, 11.338], [6.808, 9.341, 19.752], [10.374, 0.334, 13.453], [8.932, 6.793, 11.511], [4.652, 10.361, 13.066], [5.608, 7.048, 11.584], [1.728, 4.281, 17.827], [9.715, 3.844, 17.899], [5.833, 0.86, 14.294], [9.968, 6.407, 13.885], [3.358, 9.66, 14.149], [7.185, 4.177, 17.963], [0.402, 3.62, 16.346], [7.169, 9.818, 14.637], [1.593, 7.323, 14.74], [7.378, 7.481, 18.148], [3.402, 7.67, 15.354], [6.288, 9.188, 13.243], [2.023, 10.781, 18.003], [1.372, 2.145, 16.568], [3.005, 9.146, 18.525], [9.117, 6.191, 16.591], [8.242, 5.754, 18.167], [6.791, 5.769, 19.798], [5.553, 0.949, 16.332], [9.468, 2.935, 15.408]]}, "run_times": ["melt and quench of 2 cells with the learned potential PET-MAD, 64 runs (170 atoms): 3,146 to 6,176 s each on 4 vCPUs (AMD EPYC, Intel Xeon).", "r²SCAN relaxation, 128 runs (170 atoms): 121 to 944 s each on 16 vCPUs (AMD EPYC, Intel Xeon).", "HSE06 single point, 4 runs (170 atoms): 525 to 1,645 s each on 16 vCPUs (AMD EPYC, Intel Xeon)."]}